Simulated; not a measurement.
{"material": "amorphous SiO₂/largely crystalline HfO₂ with an oxide layer of 75% La and 25% Hg", "family": "dipole layers between amorphous silica and largely crystalline hafnia", "design": {"dopant": "La", "codopant": "Hg", "share": 25}, "added_cations_1e14_per_cm2": {"Hg": 1.81, "La": 5.44}, "method": "Learned potentials made this structure. NEP89 quenched the two films, and PET-MAD relaxed them, and then, with every mass set to 25 u, melted the middle of the stack at 5000 K, held it at 3200 K for 4.5 ps, cooled it to 1400 K in 9 ps and then to 100 K, and relaxed it. r²SCAN at 500 eV (PAW, Γ point, dipole correction) then relaxed it for up to 12 steps, towards 0.12 eV/Å. Atoms tagged 0 stayed where the potentials put them, and those tagged 2 moved as one body. The undoped stacks' and crystalline oxides' values were calculated beforehand in the DFT code, with the same PAW files. A threshold shift is the vacuum step of a blank, which is the same stack with a layer of HfO₂, less this stack's.", "check_against_measurements": "This method missed its check: for six elements, differences between mean shifts were 0.32 V off, where 0.25 was allowed and predicting no change gives 0.44. That supports a large change's direction, and not its size. The other quantities are unchecked. No measured shift was compared for Hg.", "limits": "There is no silicon channel, gate metal or fixed charge, and the layer was put at the interface by hand. The potentials have no explicit long-range electrostatics. PET-MAD's energies favour large dipoles more than r²SCAN's do, so it probably exaggerates differences between layers. The slab's free faces can set its gap. The melt's height is fixed by an assumed volume for each oxide, which the added thickness mostly repeats.", "note": "This is one small glass. Its step scatters from glass to glass by 0.6 to 1.2 V, depending on the layer, so only the mean of many is a prediction. A state's shares are as the DFT code divides it among the atoms, and another division would give other shares.", "zero_of_the_shifts": "The blank only adds HfO₂ to HfO₂, which should shift nothing, yet its vacuum step lies 0.26 ± 0.05 V from that of the stack with no layer, for an unknown cause. So the zero of these shifts is unsure by about that much, and those from the blank were mostly more negative than the measured ones.", "threshold_shift_of_all_cells_V": {"mean": -0.756, "standard_error": 0.068, "cells": 102, "mean_from_the_stack_with_no_layer": -0.483}, "r2SCAN": {"vacuum_step_hafnia_less_silica_eV": -0.275, "slab_gap_eV": 1.15, "highest_filled_state_shares": {"O": 0.78, "Si": 0.0, "Hf": 0.02, "La": 0.03, "Hg": 0.17}, "lowest_empty_state_shares": {"O": 0.47, "Si": 0.04, "Hf": 0.0, "La": 0.04, "Hg": 0.45}, "threshold_shift_V": -1.385, "largest_force_left_eV_per_angstrom": 1.404, "dopants": {"Hg": {"effective_coordination_number": 3.46, "oxygen_bond_angstrom": 2.235, "share_of_its_oxygens_on_Si": 0.62, "share_of_its_oxygens_on_Hf": 0.25}, "La": {"effective_coordination_number": 5.33, "oxygen_bond_angstrom": 2.438, "share_of_its_oxygens_on_Si": 0.42, "share_of_its_oxygens_on_Hf": 0.5}}, "Si_O_Si_bridges": 44, "oxygens_on_one_Si": 8, "O_O_bonds": 0}, "structure_from_the_learned_potentials": {"cell_angstrom": [10.5, 10.5, 29.0], "elements": "O O O O O O Si O O O O Si O Si O O O O O O Si Si O O O Si O O Si Si O O Si O O O Si Si O O O Si O Si O Si O O O O O Si Si Si O O Si Si O Si O Si O Si O O O Si O O O Si O Hf Hf O O Hf O Hf Hf O O Hf O O Hf O O O O O Hf Hf Hf O O O O O O Hf O Hf O O O Hf O Hf O Hf Hf Hf O O Hf O O O O O O Hf O O O O O O O O Hf O O O Hf Hf O O Hf Hf O O O O O La La O La O La O O O Hg Hg La La O O O", "tags": "0111001010010010101010111001010000101100101101000110011100100100110111011222112211222222211111112221222212221112211111212111122211211221212221111111111111111111111", "positions_angstrom": [[5.513, 0.102, 5.375], [9.602, 0.513, 9.501], [8.367, 6.395, 11.891], [6.655, 7.11, 9.984], [1.048, 9.253, 6.139], [4.401, 6.578, 8.263], [4.292, 3.819, 9.493], [0.268, 1.223, 5.334], [6.315, 9.365, 12.504], [9.171, 1.807, 7.32], [7.974, 6.078, 5.206], [4.891, 2.764, 12.301], [6.774, 4.021, 6.184], [9.333, 6.546, 7.948], [5.752, 1.393, 12.403], [2.059, 8.61, 8.452], [8.688, 8.808, 10.697], [5.366, 3.629, 8.266], [9.268, 6.596, 9.532], [2.837, 3.448, 8.826], [5.315, 7.596, 9.197], [8.251, 4.642, 5.984], [4.029, 5.209, 10.337], [10.324, 5.244, 13.603], [2.18, 0.385, 13.218], [6.03, 10.327, 8.389], [4.247, 4.987, 6.221], [6.213, 0.114, 9.976], [10.263, 1.562, 8.473], [2.606, 8.346, 9.98], [8.074, 7.434, 7.393], [4.642, 2.486, 5.967], [9.298, 1.867, 5.7], [9.106, 3.44, 5.263], [0.026, 10.43, 11.86], [2.879, 0.58, 5.874], [6.51, 0.18, 11.628], [2.679, 5.582, 11.219], [4.71, 0.629, 7.849], [7.489, 8.835, 5.279], [4.059, 10.076, 18.244], [4.408, 0.924, 6.259], [2.028, 6.949, 10.59], [1.603, 0.322, 11.743], [7.22, 0.104, 7.336], [8.852, 5.895, 13.361], [5.75, 8.758, 8.152], [9.016, 5.047, 7.374], [2.831, 7.26, 6.318], [1.794, 1.716, 10.862], [2.229, 9.627, 10.849], [1.318, 0.357, 6.254], [1.547, 7.996, 7.045], [1.664, 3.063, 9.949], [5.724, 6.373, 14.313], [1.624, 4.317, 10.983], [7.268, 7.373, 5.96], [4.265, 6.544, 6.641], [8.077, 0.661, 11.661], [5.257, 3.793, 6.653], [1.049, 0.831, 7.791], [6.203, 4.845, 14.117], [5.643, 7.14, 5.999], [7.098, 10.354, 5.724], [4.618, 2.791, 10.687], [4.217, 8.235, 10.184], [0.276, 7.023, 7.328], [9.232, 10.33, 10.92], [5.709, 4.084, 12.748], [0.256, 2.932, 9.16], [8.124, 0.929, 5.062], [8.19, 7.268, 10.561], [2.367, 2.158, 19.696], [0.423, 2.001, 23.507], [0.424, 7.256, 23.505], [5.676, 3.154, 23.929], [3.411, 7.436, 18.38], [5.755, 3.487, 18.555], [9.177, 8.406, 23.93], [9.174, 9.841, 22.402], [0.531, 1.185, 19.735], [9.777, 8.092, 16.848], [2.168, 8.404, 23.932], [7.423, 7.258, 23.51], [7.423, 0.752, 21.921], [3.923, 0.752, 21.919], [2.174, 4.59, 22.409], [5.674, 8.406, 23.938], [9.174, 5.964, 23.879], [2.151, 5.196, 20.232], [0.347, 10.299, 18.338], [0.526, 2.645, 18.185], [5.818, 8.793, 18.426], [2.179, 9.13, 18.297], [7.491, 0.899, 19.744], [9.116, 7.32, 20.126], [7.427, 3.478, 22.114], [3.924, 6.003, 21.924], [0.427, 5.995, 21.926], [2.244, 2.298, 15.893], [0.425, 3.469, 22.116], [3.923, 7.254, 23.51], [5.671, 0.714, 23.876], [2.172, 9.839, 22.4], [4.194, 2.268, 17.908], [0.423, 8.719, 22.107], [2.176, 5.962, 23.88], [5.675, 4.595, 22.404], [7.512, 7.573, 18.277], [4.008, 0.97, 19.716], [10.449, 5.229, 18.154], [5.673, 9.842, 22.406], [9.177, 4.592, 22.408], [7.412, 6.209, 19.774], [7.495, 10.046, 18.239], [9.129, 4.781, 20.292], [2.371, 3.291, 17.559], [5.737, 10.072, 20.247], [2.172, 3.151, 23.937], [5.744, 2.112, 20.02], [3.924, 3.477, 22.119], [7.831, 4.722, 13.904], [9.174, 2.091, 19.825], [3.961, 6.048, 19.746], [0.825, 7.834, 19.061], [9.172, 0.711, 23.874], [3.924, 8.726, 22.121], [0.423, 0.745, 21.922], [5.604, 7.31, 19.863], [9.112, 10.092, 20.318], [7.422, 6.004, 21.926], [9.178, 3.695, 16.335], [9.253, 8.746, 18.64], [9.174, 3.154, 23.934], [5.672, 5.964, 23.878], [2.255, 10.125, 20.197], [7.424, 2.008, 23.503], [0.292, 6.116, 19.868], [7.423, 8.726, 22.119], [2.172, 0.709, 23.872], [3.922, 2.004, 23.505], [9.151, 3.595, 18.321], [8.745, 0.112, 15.079], [4.136, 4.813, 18.118], [2.867, 5.605, 12.803], [2.112, 4.925, 16.137], [5.459, 8.216, 16.531], [3.66, 0.64, 15.086], [4.263, 6.274, 16.137], [2.045, 9.595, 16.316], [7.022, 8.874, 14.709], [5.629, 4.78, 20.258], [10.183, 6.034, 16.033], [5.77, 4.023, 15.466], [5.91, 0.494, 15.293], [7.358, 2.273, 17.982], [0.132, 10.107, 15.63], [2.909, 8.091, 13.747], [7.575, 2.092, 15.496], [1.782, 3.836, 13.976], [3.646, 2.646, 13.309], [8.736, 7.15, 14.378], [7.354, 4.821, 18.309]]}, "structure_after_r2SCAN": {"cell_angstrom": [10.5, 10.5, 29.0], "elements": "O O O O O O Si O O O O Si O Si O O O O O O Si Si O O O Si O O Si Si O O Si O O O Si Si O O O Si O Si O Si O O O O O Si Si Si O O Si Si O Si O Si O Si O O O Si O O O Si O Hf Hf O O Hf O Hf Hf O O Hf O O Hf O O O O O Hf Hf Hf O O O O O O Hf O Hf O O O Hf O Hf O Hf Hf Hf O O Hf O O O O O O Hf O O O O O O O O Hf O O O Hf Hf O O Hf Hf O O O O O La La O La O La O O O Hg Hg La La O O O", "tags": "0111001010010010101010111001010000101100101101000110011100100100110111011222112211222222211111112221222212221112211111212111122211211221212221111111111111111111111", "positions_angstrom": [[5.513, 0.102, 5.375], [9.59, 0.57, 9.557], [8.289, 6.514, 11.819], [6.65, 7.176, 9.971], [1.048, 9.253, 6.139], [4.401, 6.578, 8.263], [4.302, 3.786, 9.468], [0.268, 1.223, 5.334], [6.164, 9.362, 12.412], [9.171, 1.807, 7.32], [7.974, 6.078, 5.206], [4.815, 2.743, 12.211], [6.774, 4.021, 6.184], [9.333, 6.546, 7.948], [5.712, 1.397, 12.37], [2.059, 8.61, 8.452], [8.766, 8.859, 10.685], [5.366, 3.629, 8.266], [9.278, 6.618, 9.525], [2.837, 3.448, 8.826], [5.315, 7.596, 9.168], [8.251, 4.642, 5.984], [4.114, 5.162, 10.364], [10.304, 5.558, 13.382], [2.7, -0.05, 13.021], [6.03, 10.327, 8.389], [4.247, 4.987, 6.221], [6.256, 0.136, 9.962], [10.263, 1.562, 8.473], [2.544, 8.188, 9.9], [8.074, 7.434, 7.393], [4.642, 2.486, 5.967], [9.298, 1.867, 5.7], [9.106, 3.44, 5.263], [0.116, 10.521, 11.928], [2.879, 0.58, 5.874], [6.49, 0.217, 11.587], [2.724, 5.559, 11.144], [4.71, 0.629, 7.849], [7.489, 8.835, 5.279], [4.162, 10.616, 17.569], [4.408, 0.924, 6.259], [1.982, 6.724, 10.287], [1.755, 0.163, 11.712], [7.22, 0.104, 7.336], [8.783, 6.077, 13.268], [5.75, 8.758, 8.152], [9.016, 5.047, 7.374], [2.831, 7.26, 6.318], [1.96, 1.554, 10.83], [2.034, 9.343, 10.835], [1.318, 0.357, 6.254], [1.547, 7.996, 7.045], [1.747, 2.95, 9.997], [5.48, 6.595, 13.727], [1.809, 4.155, 11.149], [7.268, 7.373, 5.96], [4.265, 6.544, 6.641], [8.082, 0.574, 11.778], [5.257, 3.793, 6.653], [1.049, 0.831, 7.791], [6.062, 5.076, 13.836], [5.643, 7.14, 5.999], [7.098, 10.354, 5.724], [4.622, 2.701, 10.6], [4.172, 8.187, 10.172], [0.276, 7.023, 7.328], [9.309, 10.374, 10.981], [5.652, 4.068, 12.621], [0.307, 2.881, 9.257], [8.124, 0.929, 5.062], [8.201, 7.351, 10.489], [2.55, 2.702, 19.103], [0.578, 2.605, 22.878], [0.579, 7.86, 22.876], [5.831, 3.758, 23.3], [3.506, 7.966, 17.869], [5.922, 4.075, 17.868], [9.332, 9.01, 23.301], [9.329, 10.445, 21.772], [0.654, 1.746, 19.166], [9.771, 8.945, 16.129], [2.324, 9.008, 23.302], [7.578, 7.862, 22.881], [7.578, 1.356, 21.292], [4.078, 1.356, 21.29], [2.329, 5.194, 21.78], [5.829, 9.009, 23.309], [9.329, 6.568, 23.25], [2.27, 5.788, 19.586], [0.563, 10.894, 17.684], [0.687, 3.309, 17.776], [5.945, 9.371, 17.882], [2.29, 9.626, 17.761], [7.633, 1.539, 19.134], [9.257, 7.949, 19.506], [7.582, 4.082, 21.485], [4.079, 6.607, 21.294], [0.582, 6.599, 21.297], [2.284, 2.602, 15.632], [0.58, 4.073, 21.487], [4.078, 7.858, 22.881], [5.826, 1.318, 23.246], [2.328, 10.443, 21.771], [4.395, 2.742, 17.305], [0.578, 9.323, 21.478], [2.331, 6.566, 23.251], [5.83, 5.198, 21.775], [7.659, 8.171, 17.618], [4.207, 1.53, 19.111], [10.49, 5.853, 17.544], [5.828, 10.446, 21.777], [9.332, 5.196, 21.778], [7.57, 6.776, 19.153], [7.62, 10.622, 17.638], [9.286, 5.398, 19.66], [2.572, 3.775, 17.188], [5.862, 10.663, 19.597], [2.327, 3.755, 23.308], [5.909, 2.722, 19.375], [4.079, 4.081, 21.49], [7.695, 4.933, 13.698], [9.304, 2.697, 19.264], [4.122, 6.583, 19.218], [0.858, 8.337, 18.209], [9.328, 1.315, 23.245], [4.08, 9.33, 21.492], [0.578, 1.349, 21.293], [5.761, 7.888, 19.231], [9.325, 10.719, 19.646], [7.578, 6.608, 21.297], [9.54, 4.1, 15.752], [9.358, 9.378, 18.063], [9.329, 3.757, 23.305], [5.827, 6.567, 23.249], [2.397, 10.655, 19.583], [7.579, 2.612, 22.874], [0.411, 6.715, 19.267], [7.578, 9.33, 21.49], [2.327, 1.313, 23.243], [4.078, 2.608, 22.876], [9.297, 4.159, 17.755], [9.214, 0.84, 14.547], [4.178, 5.302, 17.607], [2.898, 6.074, 12.692], [2.226, 5.33, 15.681], [5.51, 8.787, 15.944], [4.048, 0.976, 15.092], [4.236, 6.77, 15.777], [2.249, 9.667, 15.69], [7.52, 9.429, 14.73], [5.815, 5.37, 19.61], [10.595, 6.83, 15.586], [5.68, 4.557, 15.324], [6.281, 0.942, 15.084], [7.558, 2.858, 17.383], [0.518, 10.601, 15.029], [4.244, 8.194, 12.664], [7.899, 2.612, 14.982], [1.623, 3.967, 13.854], [3.546, 2.696, 13.175], [8.627, 7.32, 14.273], [7.52, 5.406, 17.666]]}, "run_times": ["melt and quench of 2 cells with the learned potential PET-MAD, 64 runs (163 atoms): 2,840 to 6,545 s each on 4 vCPUs (AMD EPYC, Intel Xeon).", "r²SCAN relaxation, 112 runs (163 atoms): 130 to 1,193 s each on 16 vCPUs (AMD EPYC, Intel Xeon).", "HSE06 single point, 4 runs (163 atoms): 837 to 1,008 s each on 16 vCPUs (Intel Xeon)."]}